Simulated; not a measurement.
{"material": "amorphous B₀.₉P₀.₁O₁.₆ on 4H-SiC", "family": "amorphous insulators on GaN and silicon carbide", "design": {"channel": "4H-SiC", "host": "B", "guest": "P", "share": 0.1, "nitrogen": 0}, "what": "one cell of amorphous B₀.₉P₀.₁O₁.₆", "formula": "B45O80P5", "method": "Quenched from the melt with the learned potential PET-MAD, which also gave the vibrations, and relaxed with its cell in r²SCAN (our DFT code). The gap with vibrations is from one snapshot, so its difference from the gap at rest is noisy. A gap is at Γ. It passes over one filled level for every 20 anions, and up to as many empty ones that are spread over fewer than ten atoms. The optical permittivity is from r²SCAN in VASP.", "check_against_measurements": {"summary": "Barriers for holes were compared with 18 photoemission values from three groups, mostly of simple oxides on GaN. A change of insulator within one group's values was 0.63 eV off, against 1.03 eV for predicting no change, but among the metal oxides alone it was hardly better than predicting no change. Barriers for electrons failed the same check (1.6 eV off, no better than no change), and oxynitrides, the interface's own dipole and the other properties are unchecked.", "properties": {"barrier for holes": {"bar": "missed, with an error in a change of 0.63 eV, where 0.5 was allowed and predicting no change gives 1.03", "least_change_taken_as_resolved": "0.65 eV"}}, "failed": {"barrier for electrons": "an error in a change of 1.63 eV, against a bar of 0.50 and 1.60 for predicting no change"}}, "known_limit": "Against 12 measured cases on GaN and SiC, ten of this method's conduction edges were within about 0.8 eV, as often high as low. MgO's was about 3 eV too low, and that of an oxide of Al and Ti 1.5 eV too high. So a change in the barrier for electrons between insulators was no better than predicting none.", "caveats": ["By our own rule, a cell is partly crystallised if its cations' strongest Bragg peak is over half a perfect crystal's. Glassy ones have 0.15 to 0.4 of it, and some lie between.", "The hybrid's gaps of these glasses can miss those of real films by about 2 eV either way. Silica's is 9.9 eV against a measured 8.9 (Afanas'ev and Stesmans, 2000), and MgO's barriers on GaN are 2.3 eV for holes and 0.1 for electrons, against a measured 1.2 and 2.8 (Supardan and colleagues, 2019)."], "quench_ps": 13.8, "partly_crystallised": false, "density_g_cm3": 1.526, "optical_permittivity_zz": 1.857, "gap_ev": {"r2scan": 6.375, "hse06": 7.375, "dielectric_dependent_pbe0": 10.985, "dielectric_dependent_pbe0_with_vibrations": 10.601}, "cations": {"B": {"anions_around": 3.022, "median_bond_angstrom": 1.368}, "P": {"anions_around": 4.0, "median_bond_angstrom": 1.564}}, "largest_force_left_ev_angstrom": 0.127, "structure_from_learned_potential": {"lattice_angstrom": [[12.679, 0.0, 0.0], [0.0, 12.679, 0.0], [0.0, 0.0, 12.679]], "sites_fractional": [["O", 0.4323, 0.5357, 0.0638], ["O", 0.9358, 0.3049, 0.914], ["O", 0.6317, 0.3604, 0.0947], ["B", 0.2005, 0.7497, 0.3828], ["B", 0.4962, 0.5964, 0.0018], ["B", 0.5272, 0.6749, 0.2182], ["O", 0.1315, 0.9367, 0.8163], ["O", 0.894, 0.8206, 0.0119], ["P", 0.3187, 0.8996, 0.5799], ["O", 0.73, 0.0108, 0.1059], ["O", 0.1974, 0.0437, 0.9537], ["B", 0.172, 0.4259, 0.8081], ["O", 0.6985, 0.6835, 0.4947], ["O", 0.7415, 0.4932, 0.9939], ["P", 0.914, 0.2631, 0.7988], ["O", 0.6164, 0.867, 0.1356], ["O", 0.1994, 0.467, 0.4398], ["O", 0.0437, 0.9859, 0.3453], ["B", 0.7354, 0.1113, 0.1414], ["O", 0.487, 0.9484, 0.8323], ["O", 0.0548, 0.1664, 0.3969], ["O", 0.3032, 0.7806, 0.3714], ["B", 0.559, 0.202, 0.7004], ["O", 0.0005, 0.6194, 0.6947], ["O", 0.6116, 0.3346, 0.518], ["P", 0.0102, 0.8109, 0.9721], ["O", 0.3589, 0.902, 0.1692], ["B", 0.3738, 0.1701, 0.7516], ["O", 0.6756, 0.612, 0.6636], ["O", 0.4493, 0.6376, 0.9123], ["B", 0.4248, 0.8349, 0.2198], ["O", 0.4761, 0.4528, 0.4655], ["B", 0.2413, 0.5654, 0.4319], ["B", 0.5358, 0.9087, 0.9204], ["P", 0.7177, 0.3778, 0.0084], ["B", 0.8972, 0.6132, 0.6885], ["O", 0.2197, 0.1759, 0.319], ["B", 0.1922, 0.3894, 0.9943], ["B", 0.3047, 0.978, 0.2267], ["O", 0.6449, 0.2524, 0.7366], ["B", 0.9283, 0.1541, 0.1622], ["B", 0.3912, 0.8343, 0.3995], ["B", 0.647, 0.95, 0.0737], ["O", 0.3368, 0.2907, 0.1199], ["B", 0.3237, 0.1593, 0.3003], ["O", 0.5526, 0.1745, 0.5947], ["O", 0.003, 0.8018, 0.8465], ["O", 0.9559, 0.2012, 0.0668], ["B", 0.217, 0.3791, 0.5], ["O", 0.1826, 0.6458, 0.6778], ["O", 0.5975, 0.9725, 0.9809], ["O", 0.0978, 0.8145, 0.6838], ["O", 0.5251, 0.804, 0.9433], ["B", 0.5743, 0.2333, 0.5085], ["O", 0.1788, 0.2843, 0.4692], ["B", 0.6123, 0.2711, 0.1595], ["B", 0.4633, 0.7388, 0.8823], ["B", 0.179, 0.751, 0.6554], ["B", 0.3051, 0.3924, 0.1406], ["B", 0.2776, 0.3225, 0.6801], ["B", 0.1, 0.5818, 0.706], ["B", 0.9038, 0.2749, 0.0125], ["O", 0.6559, 0.5062, 0.4677], ["O", 0.0727, 0.7282, 0.0211], ["O", 0.4605, 0.8594, 0.3217], ["B", 0.7437, 0.6571, 0.5868], ["O", 0.8367, 0.5539, 0.7608], ["O", 0.2666, 0.7885, 0.6029], ["O", 0.6713, 0.4382, 0.7546], ["O", 0.8473, 0.6655, 0.6083], ["O", 0.7772, 0.6768, 0.9873], ["B", 0.5048, 0.233, 0.3272], ["O", 0.2494, 0.9829, 0.5417], ["O", 0.5016, 0.5717, 0.2365], ["O", 0.2237, 0.4379, 0.0861], ["O", 0.4802, 0.1688, 0.7669], ["B", 0.7037, 0.3288, 0.7878], ["B", 0.4332, 0.5198, 0.1709], ["O", 0.0558, 0.9278, 0.9882], ["O", 0.8701, 0.145, 0.8271], ["O", 0.208, 0.2826, 0.9839], ["O", 0.4104, 0.8686, 0.5012], ["O", 0.3979, 0.2293, 0.333], ["B", 0.1264, 0.9204, 0.3251], ["O", 0.4146, 0.7789, 0.7933], ["O", 0.8176, 0.325, 0.0583], ["B", 0.281, 0.1018, 0.9159], ["O", 0.175, 0.6477, 0.4073], ["B", 0.0351, 0.0903, 0.3224], ["O", 0.3552, 0.0714, 0.2451], ["O", 0.5214, 0.6358, 0.4509], ["B", 0.073, 0.8531, 0.7802], ["O", 0.6686, 0.607, 0.8563], ["O", 0.3631, 0.4498, 0.2117], ["O", 0.8886, 0.9716, 0.7296], ["B", 0.2933, 0.2397, 0.0349], ["O", 0.6881, 0.3207, 0.9072], ["B", 0.6239, 0.6097, 0.4657], ["O", 0.3381, 0.1519, 0.9947], ["O", 0.3456, 0.5873, 0.4448], ["B", 0.6946, 0.6031, 0.9719], ["O", 0.1165, 0.482, 0.7358], ["O", 0.0075, 0.1216, 0.2228], ["B", 0.4281, 0.8836, 0.7689], ["O", 0.3825, 0.9292, 0.6824], ["O", 0.1529, 0.4458, 0.9127], ["O", 0.8156, 0.3221, 0.7605], ["O", 0.6497, 0.1756, 0.1301], ["O", 0.7779, 0.7749, 0.1483], ["O", 0.2632, 0.3885, 0.5964], ["O", 0.4497, 0.7393, 0.1775], ["O", 0.5629, 0.1933, 0.4086], ["O", 0.2454, 0.3529, 0.7792], ["B", 0.1284, 0.9711, 0.9183], ["B", 0.8154, 0.7528, 0.0499], ["O", 0.8249, 0.1455, 0.1901], ["B", 0.6741, 0.7844, 0.1751], ["B", 0.4459, 0.5562, 0.451], ["O", 0.6274, 0.7097, 0.2372], ["B", 0.881, 0.0561, 0.7743], ["O", 0.0057, 0.2636, 0.7307], ["O", 0.3346, 0.2322, 0.6716], ["O", 0.306, 0.1116, 0.8131], ["B", 0.5809, 0.4293, 0.4815], ["O", 0.2071, 0.9564, 0.2631], ["O", 0.5514, 0.2864, 0.2443], ["P", 0.7134, 0.5496, 0.7622], ["O", 0.5989, 0.6117, 0.0291], ["B", 0.1526, 0.2118, 0.3966], ["O", 0.1217, 0.8203, 0.3652]]}, "structure_after_r2scan": {"lattice_angstrom": [[13.172, -0.867, 0.346], [-0.867, 12.561, 1.045], [0.346, 1.045, 12.79]], "sites_fractional": [["O", 0.4515, 0.5776, 0.0489], ["O", 0.9093, 0.3, 0.8837], ["O", 0.6703, 0.3361, 0.1252], ["B", 0.1778, 0.7806, 0.3765], ["B", 0.5359, 0.6014, 0.9795], ["B", 0.5034, 0.7015, 0.1966], ["O", 0.1766, 0.8578, 0.8626], ["O", 0.9161, 0.7851, 0.0504], ["P", 0.3288, 0.916, 0.5999], ["O", 0.7396, 0.0798, 0.0662], ["O", 0.2217, 0.9813, 0.9805], ["B", 0.1404, 0.4349, 0.8085], ["O", 0.6862, 0.6506, 0.471], ["O", 0.7715, 0.477, 0.9831], ["P", 0.8752, 0.2458, 0.7856], ["O", 0.6246, 0.9162, 0.1131], ["O", 0.196, 0.4907, 0.4117], ["O", 0.0471, 0.0098, 0.336], ["B", 0.7639, 0.1166, 0.1574], ["O", 0.5208, 0.9905, 0.8067], ["O", 0.078, 0.1923, 0.3702], ["O", 0.2616, 0.8364, 0.4132], ["B", 0.5237, 0.2195, 0.7393], ["O", 0.0079, 0.5885, 0.5996], ["O", 0.4707, 0.3177, 0.5392], ["P", 0.0152, 0.7338, 0.0278], ["O", 0.3387, 0.915, 0.1859], ["B", 0.3185, 0.1929, 0.754], ["O", 0.6955, 0.5925, 0.6526], ["O", 0.5236, 0.6634, 0.883], ["B", 0.405, 0.8521, 0.2335], ["O", 0.4004, 0.4753, 0.4778], ["B", 0.2305, 0.5975, 0.4057], ["B", 0.5753, 0.951, 0.8894], ["P", 0.7401, 0.3584, 0.022], ["B", 0.9066, 0.5814, 0.6177], ["O", 0.246, 0.1799, 0.3251], ["B", 0.1975, 0.3841, 0.9834], ["B", 0.2972, 0.9951, 0.2269], ["O", 0.5809, 0.2558, 0.8139], ["B", 0.9537, 0.1556, 0.1456], ["B", 0.3646, 0.8586, 0.4171], ["B", 0.6656, 0.0051, 0.0398], ["O", 0.3428, 0.2857, 0.0956], ["B", 0.3404, 0.1495, 0.3227], ["O", 0.5676, 0.2028, 0.6441], ["O", 0.021, 0.7339, 0.9031], ["O", 0.9661, 0.1995, 0.038], ["B", 0.2015, 0.3958, 0.4784], ["O", 0.1789, 0.6405, 0.6339], ["O", 0.6323, 0.022, 0.9401], ["O", 0.1101, 0.7492, 0.7396], ["O", 0.5729, 0.8407, 0.9175], ["B", 0.5374, 0.2419, 0.5481], ["O", 0.209, 0.3032, 0.4403], ["B", 0.6428, 0.245, 0.2056], ["B", 0.5236, 0.7704, 0.8575], ["B", 0.1909, 0.7329, 0.6763], ["B", 0.32, 0.3845, 0.1127], ["B", 0.2219, 0.3388, 0.6742], ["B", 0.0874, 0.5703, 0.6623], ["B", 0.9066, 0.2682, 0.9908], ["O", 0.5798, 0.4839, 0.4939], ["O", 0.0235, 0.6301, 0.0918], ["O", 0.4324, 0.8583, 0.3349], ["B", 0.7451, 0.6201, 0.5505], ["O", 0.8596, 0.5423, 0.7197], ["O", 0.2832, 0.7996, 0.6599], ["O", 0.6925, 0.4226, 0.7808], ["O", 0.8472, 0.6166, 0.5377], ["O", 0.792, 0.6622, 0.9911], ["B", 0.5173, 0.2139, 0.3702], ["O", 0.256, 0.9898, 0.5676], ["O", 0.4621, 0.594, 0.2294], ["O", 0.2464, 0.4334, 0.0587], ["O", 0.4206, 0.1995, 0.7609], ["B", 0.6796, 0.3026, 0.8267], ["B", 0.4302, 0.5345, 0.1545], ["O", 0.1008, 0.8307, 0.0395], ["O", 0.8723, 0.1173, 0.8322], ["O", 0.2105, 0.2796, 0.9759], ["O", 0.402, 0.8916, 0.5077], ["O", 0.4142, 0.1893, 0.382], ["B", 0.115, 0.9472, 0.3036], ["O", 0.4755, 0.8119, 0.7704], ["O", 0.84, 0.3104, 0.0549], ["B", 0.2648, 0.0815, 0.9315], ["O", 0.1654, 0.6715, 0.3789], ["B", 0.0544, 0.1193, 0.3036], ["O", 0.3623, 0.0712, 0.2651], ["O", 0.5089, 0.6456, 0.4371], ["B", 0.1033, 0.7829, 0.8348], ["O", 0.7289, 0.6055, 0.8374], ["O", 0.3735, 0.4356, 0.1833], ["O", 0.0036, 0.9896, 0.8691], ["B", 0.2894, 0.2346, 0.024], ["O", 0.6901, 0.2945, 0.9435], ["B", 0.5907, 0.5947, 0.4661], ["O", 0.3162, 0.1423, 0.9984], ["O", 0.3314, 0.6368, 0.4183], ["B", 0.7246, 0.5813, 0.9576], ["O", 0.0771, 0.4927, 0.7483], ["O", 0.0373, 0.1591, 0.2006], ["B", 0.4687, 0.9201, 0.7501], ["O", 0.4084, 0.962, 0.6749], ["O", 0.1403, 0.4408, 0.9144], ["O", 0.7607, 0.2538, 0.7783], ["O", 0.6925, 0.1578, 0.2136], ["O", 0.7503, 0.8185, 0.0622], ["O", 0.1933, 0.398, 0.585], ["O", 0.4393, 0.7773, 0.1818], ["O", 0.5725, 0.2096, 0.458], ["O", 0.2025, 0.3709, 0.7697], ["B", 0.1653, 0.8924, 0.9581], ["B", 0.8151, 0.7495, 0.0351], ["O", 0.8592, 0.1149, 0.1935], ["B", 0.6591, 0.8185, 0.1147], ["B", 0.4128, 0.585, 0.4426], ["O", 0.606, 0.7244, 0.1705], ["B", 0.9436, 0.0542, 0.8494], ["O", 0.9445, 0.2828, 0.6918], ["O", 0.2775, 0.256, 0.674], ["O", 0.256, 0.1189, 0.8276], ["B", 0.4835, 0.424, 0.5034], ["O", 0.1943, 0.9958, 0.2321], ["O", 0.5641, 0.2524, 0.2716], ["P", 0.7432, 0.5377, 0.7529], ["O", 0.6224, 0.5605, 0.003], ["B", 0.1788, 0.2271, 0.382], ["O", 0.1023, 0.8384, 0.3424]]}, "run_times": ["r²SCAN and HSE06 on the channel's crystal in our DFT code (8 atoms): 8 s on 16 vCPUs (Intel Xeon).", "melt, quench and vibrations of the glass with PET-MAD, 6 runs (130 atoms): 2,866 to 3,003 s each on 4 vCPUs (AMD EPYC).", "r²SCAN relaxation of the glass in our DFT code, with no result: 2,467 s on 16 vCPUs (Intel Xeon).", "r²SCAN relaxation of the glass in our DFT code, 5 runs (130 atoms): 525 to 730 s each on 16 vCPUs (AMD EPYC, Intel Xeon).", "levels of the glass in our DFT code, once with HSE06 and twice with dielectric-dependent PBE0, 5 runs (130 atoms): 299 to 601 s each on 16 vCPUs (AMD EPYC, Intel Xeon).", "melt and quench of the insulator on the channel with PET-MAD, 10 runs (300 atoms): 768 to 2,213 s each on 16 vCPUs (AMD EPYC, Intel Xeon).", "r²SCAN relaxation of the stack in our DFT code, 10 runs (396 atoms): 282 to 508 s each on 16 vCPUs (AMD EPYC, Intel Xeon)."]}